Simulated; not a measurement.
{"material": "amorphous As₇Se₇₃S₂₀", "family": "selector and phase-change alloys", "design": {"base": "Se", "second": "S", "second_percent": 20, "third": "As", "third_percent": 7, "fourth": null, "fourth_percent": 0}, "nominal_atomic_percent": {"As": 7.0, "S": 20.0, "Se": 73.0}, "method": "One cell of this glass, which learned potentials quenched from the melt and DFT then relaxed. One cell's values scatter about the glass's. The melts were cooled under a load, which was chosen to bring six trial glasses near their measured densities. So fast a quench leaves more disorder than a real glass has, and the composition may really crystallise or unmix. VASP then calculated the cells in r²SCAN+rVV10 at one k-point, without spin. A cell counts as relaxed if no force is over 0.15 eV/Å. A learned potential proposes how the ions follow a strain or a field, and directions in which it slides are pinned. That can leave one cell's modulus a fifth too high. The moduli are Voigt's averages, an upper bound. Neighbours are counted within 0.4 Å of the sum of their covalent radii but not across four-membered rings, and their means are over the atoms. The mean bond length averages each kind of bond's median. The formation energy is from the elements' crystals and molecules, whose runs had their own cutoff and k-meshes, with no correction. The electrons' responses are plain r²SCAN's. The spectrum is of independent electrons on a finer mesh, with the empty bands raised by HSE06's shift. Tauc's line is fitted where α is 100,000 to 400,000 per cm. The index is at 1550 nm, from that spectrum alone. The index leaves out the defects' absorption, below the Tauc gap or under 0.25 eV in r²SCAN. A nearly gapless cell's index can be a fifth from the others'.", "check_against_measurements": {"summary": "Against measurements on chalcogenide films and glasses, this method's mean error, and its root-mean-square error in a change, were: density 3% low and 4% (32 cases, and 1 with no value); Young's modulus 14% low and 20% (32 cases); index 7% high and 11% (18 cases); dielectric constant κ 4% high and 24% (8 cases, and 2 with no value); Tauc gap 22% low and 29% (27 cases). Over amorphous materials of all sorts, they were 1% high and 2% for 50 bond lengths, and 1% high and 13% for 53 coordination numbers. Between like materials the Tauc gap did no better than predicting no change. There were too few cases to judge dielectric constant κ. No formation energy or thermal conductivity was compared.", "properties": {"density": {"bar": "met", "least_change_taken_as_resolved": "10%"}, "Young's modulus": {"bar": "missed, with an error in a change of 20%, against a bar of 13% and 44% for predicting no change", "least_change_taken_as_resolved": "22%"}, "refractive index": {"bar": "missed, with an error in a change of 11%, against a bar of 3.5% and 22% for predicting no change", "least_change_taken_as_resolved": "13%"}, "mean bond length": {"bar": "missed, with an error in a change of 2.7% among films, against a bar of 2% and 22% for predicting no change", "least_change_taken_as_resolved": "4%"}, "mean coordination number": {"bar": "missed, with an error in a change of 13% (15% among films), against a bar of 10% and 69% for predicting no change", "least_change_taken_as_resolved": "17%"}}, "failed": {"Tauc gap, between like materials": "an error in a change of 29%, against a bar of 9% and 24% for predicting no change"}}, "atoms_in_the_cell": {"As": 6, "S": 20, "Se": 72}, "density_g_per_cm3": 3.785, "youngs_modulus_gpa": 10.771, "mean_coordination": 2.061, "mean_bond_length_angstrom": 2.312, "formation_energy_ev_per_atom": 0.09, "static_dielectric_constant": 7.508, "refractive_index": 2.535, "tauc_gap_ev": 1.524, "bulk_modulus_gpa": 9.85, "shear_modulus_gpa": 4.087, "electronic_dielectric_constant": 6.46, "hse06_gap_between_levels_at_gamma_ev": 1.776, "failures": [], "structure_from_the_learned_potential": {"cubic_cell_side_angstrom": 14.433, "positions_angstrom": {"As": [[0.382, 1.151, 13.25], [1.81, 5.47, 6.635], [8.602, 2.104, 9.745], [2.537, 12.75, 12.798], [14.244, 3.242, 1.655], [9.745, 8.314, 1.908]], "S": [[4.613, 13.267, 11.957], [10.725, 6.58, 13.209], [9.603, 6.966, 11.611], [14.404, 13.687, 5.526], [13.191, 8.934, 0.289], [12.73, 2.012, 13.494], [12.371, 10.711, 7.536], [6.95, 11.446, 10.558], [2.776, 10.453, 3.52], [3.558, 9.209, 8.865], [13.781, 0.841, 6.66], [1.929, 13.371, 6.001], [7.93, 13.379, 6.549], [0.688, 2.053, 11.178], [0.85, 5.084, 2.473], [3.034, 11.175, 14.342], [14.133, 6.679, 9.619], [10.712, 3.111, 2.709], [12.586, 3.623, 8.956], [13.524, 14.071, 1.942]], "Se": [[6.949, 0.415, 9.285], [6.804, 7.788, 9.71], [9.608, 2.206, 7.562], [6.124, 11.852, 12.684], [8.391, 3.853, 12.879], [9.536, 4.277, 4.131], [12.972, 4.095, 14.198], [2.41, 1.915, 3.954], [4.249, 8.668, 12.322], [3.457, 11.295, 9.538], [13.794, 5.765, 3.967], [5.449, 11.693, 5.349], [1.813, 6.701, 14.38], [5.299, 1.984, 8.677], [4.48, 5.518, 2.408], [8.231, 13.467, 1.311], [5.942, 2.948, 0.739], [9.905, 11.807, 1.527], [13.386, 12.452, 12.975], [2.804, 3.364, 7.29], [6.784, 5.339, 2.627], [3.961, 3.059, 5.283], [2.843, 6.767, 12.285], [9.352, 6.381, 0.567], [8.88, 4.86, 10.899], [9.247, 0.657, 0.019], [6.337, 7.646, 11.975], [4.224, 2.436, 10.673], [14.155, 4.494, 5.896], [3.796, 0.017, 0.955], [8.707, 14.104, 12.333], [6.706, 5.989, 6.767], [3.857, 7.106, 3.998], [8.937, 12.514, 4.8], [13.951, 7.104, 13.784], [3.058, 9.153, 6.745], [13.763, 12.193, 0.965], [0.767, 9.604, 3.0], [4.684, 12.227, 0.953], [7.323, 3.542, 4.163], [11.588, 14.044, 3.231], [1.683, 2.585, 0.269], [9.301, 9.927, 0.199], [8.628, 10.175, 10.975], [12.184, 8.422, 2.201], [2.988, 14.096, 4.151], [11.801, 1.71, 4.128], [0.752, 8.462, 6.612], [12.2, 10.63, 12.024], [1.673, 11.222, 11.12], [10.646, 11.443, 10.491], [5.424, 6.095, 8.698], [5.953, 13.969, 5.645], [11.495, 8.951, 8.608], [4.188, 9.08, 2.637], [7.093, 11.213, 3.77], [5.155, 1.102, 13.829], [13.768, 13.258, 9.66], [12.387, 14.359, 8.154], [12.247, 7.199, 7.236], [14.224, 9.979, 5.084], [1.65, 5.847, 9.071], [9.969, 9.498, 5.366], [10.76, 4.24, 7.786], [6.582, 8.142, 5.77], [2.379, 0.911, 10.403], [12.912, 5.054, 10.557], [6.073, 4.417, 13.405], [14.27, 11.218, 8.46], [8.225, 9.339, 6.935], [10.2, 0.69, 10.861], [10.722, 7.296, 5.345]]}}, "structure_relaxed_by_dft": {"cubic_cell_side_angstrom": 14.379, "positions_angstrom": {"As": [[0.251, 1.096, 13.296], [1.666, 5.395, 6.806], [8.507, 2.149, 9.678], [2.539, 12.779, 12.91], [13.981, 3.316, 1.628], [9.824, 8.347, 1.776]], "S": [[4.522, 13.374, 11.891], [10.753, 6.783, 12.889], [9.391, 7.069, 11.445], [0.108, 13.709, 5.387], [13.267, 8.92, 0.251], [12.554, 1.929, 13.691], [12.286, 10.636, 7.441], [6.693, 11.307, 10.253], [3.071, 10.413, 3.537], [3.135, 9.055, 9.065], [13.663, 0.882, 6.436], [2.029, 13.593, 6.099], [8.063, 13.368, 6.774], [0.548, 2.166, 11.293], [0.768, 5.067, 2.511], [3.225, 11.149, 14.323], [13.934, 6.472, 9.664], [10.366, 2.582, 2.332], [12.132, 3.552, 8.807], [13.689, 13.836, 1.937]], "Se": [[6.877, 0.4, 9.705], [6.497, 7.69, 9.698], [9.303, 2.186, 7.358], [6.08, 11.922, 12.375], [8.53, 3.852, 12.791], [9.939, 4.309, 3.591], [12.86, 4.105, 14.002], [2.713, 2.066, 3.905], [4.057, 8.481, 12.357], [3.265, 11.156, 9.733], [13.697, 5.753, 4.039], [5.606, 11.762, 5.48], [1.722, 6.419, 14.338], [5.248, 1.915, 8.894], [4.654, 5.403, 2.442], [8.271, 13.397, 1.18], [6.087, 2.946, 0.863], [10.055, 11.833, 1.413], [13.094, 12.59, 12.731], [2.861, 3.365, 7.298], [6.97, 5.604, 2.619], [4.123, 3.291, 5.327], [2.781, 6.481, 12.266], [9.6, 6.398, 0.384], [8.782, 4.919, 10.776], [9.105, 0.663, 14.172], [6.208, 7.648, 12.017], [4.094, 2.546, 10.81], [14.02, 4.392, 5.93], [4.201, 14.287, 1.24], [9.26, 13.804, 12.108], [6.561, 5.629, 6.984], [3.785, 6.925, 3.993], [9.078, 12.611, 4.999], [13.878, 7.007, 13.709], [3.019, 9.093, 6.883], [13.729, 12.091, 0.697], [0.982, 9.928, 2.871], [5.021, 12.097, 0.858], [7.734, 4.105, 4.364], [11.791, 13.728, 3.262], [1.544, 2.403, 0.483], [9.42, 9.958, 0.074], [8.396, 10.128, 10.837], [12.256, 8.518, 2.174], [3.243, 14.205, 4.334], [11.541, 1.498, 3.981], [0.809, 8.489, 6.234], [12.067, 10.695, 11.74], [1.414, 11.417, 11.237], [10.403, 11.394, 10.277], [5.17, 5.893, 8.855], [6.105, 14.038, 5.931], [11.371, 8.879, 8.513], [4.297, 8.878, 2.66], [7.222, 11.406, 3.881], [5.098, 1.206, 13.865], [13.746, 13.291, 9.443], [12.31, 14.308, 7.922], [12.132, 7.101, 7.233], [14.355, 10.268, 4.948], [1.449, 5.464, 9.254], [9.738, 9.261, 5.367], [10.358, 4.281, 7.583], [6.392, 7.744, 5.893], [2.223, 1.039, 10.466], [12.502, 4.927, 10.431], [6.259, 4.412, 13.478], [14.2, 11.177, 8.311], [8.043, 9.005, 6.988], [10.356, 0.93, 10.74], [10.667, 7.168, 5.247]]}}, "run_times": ["melt and quench on a learned NEP in LAMMPS, and an anneal on PET-MAD-S 1.6, 6 runs (98 to 102 atoms): 983 to 1,191 s each on 4 vCPUs (AMD EPYC).", "r²SCAN+rVV10 relaxation in VASP, 6 runs (98 to 102 atoms): 874 to 10,057 s each on 16 vCPUs (AMD EPYC, Intel Xeon).", "r²SCAN response to a field in VASP, 4 runs (98 to 102 atoms): 1,195 to 3,200 s each on 16 vCPUs (AMD EPYC, Intel Xeon).", "r²SCAN+rVV10 force constants in VASP, 4 runs (98 to 102 atoms): 750 to 1,534 s each on 16 vCPUs (AMD EPYC).", "r²SCAN+rVV10 elastic constants in VASP, 6 runs (98 to 102 atoms): 1,247 to 3,764 s each on 16 vCPUs (AMD EPYC).", "HSE06 levels in VASP, 4 runs (98 to 102 atoms): 189 to 258 s each on 16 vCPUs (AMD EPYC).", "r²SCAN optical spectrum in VASP, 4 runs (98 to 102 atoms): 730 to 1,911 s each on 16 vCPUs (AMD EPYC)."]}